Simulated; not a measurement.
{"formula": "BaSrYSbO6", "space_group": "F-43m", "property": "band gap", "method": {"name": "HSE06, without phonons or spin–orbit coupling, but for the values that name the coupling", "program": "dft", "known_error": "In our tests on crystals other than halides to which it gave 4 to 6 eV, HSE06 missed 14 measured band gaps by 0.4 eV on average, nearly always too narrow, and 28 edges of absorption by as much, either way."}, "notes": ["The change that spin–orbit coupling makes to the gap is from HSE06 made self-consistent with it."], "values": {"band_gap_eV": 5.61, "gap_type": "direct", "valence_top_at": "Γ", "conduction_bottom_at": "Γ", "least_direct_gap_eV": 5.61, "band_gap_with_spin_orbit_eV": 5.61, "least_direct_gap_with_spin_orbit_eV": 5.61}, "structure": {"cell": {"a": 8.373}, "sites": [["Ba", "4a", 0, 0, 0], ["Sr", "4b", 0.5, 0.5, 0.5], ["Y", "4c", 0.25, 0.25, 0.25], ["Sb", "4d", 0.75, 0.75, 0.75], ["O", "24g", 0.5135, 0.25, 0.25]], "relaxed_in": "r²SCAN", "starting_structure": "a calculated one from the Materials Project"}, "ground_state": {"method": "r²SCAN", "program": "dft", "energy_above_hull_meV_per_atom": 27, "band_gap_eV": 4.69, "band_gap_with_spin_orbit_eV": 4.69, "magnetic_order": "none"}, "notes_on_the_results": {"notes": ["The remaining notes are on the crystal's structure and ground state.", "Another structure of this formula, one from the Materials Project in space group P222, lies 12 meV per atom below the crystal."]}, "run_times": {"this_property": ["HSE06 single point with band energies (10 atoms, 4×4×4 k-mesh, bands at 1 k-point): 11 s on 16 vCPUs (AMD EPYC).", "HSE06 single point (10 atoms, 3×3×3 k-mesh): 7 s on 16 vCPUs (Intel Xeon).", "HSE06+SOC single point (10 atoms, 3×3×3 k-mesh): 51 s on 16 vCPUs (Intel Xeon).", "Together these used 18 vCPU-minutes."]}}